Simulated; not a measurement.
{"formula": "K3Y3HfSe8", "space_group": "R-3m", "property": "relaxed structure and formation energy", "method": {"name": "r²SCAN+rVV10", "program": "dft"}, "notes": ["A learned potential took the relaxation's first steps, and DFT finished it. No distortion of lower symmetry was looked for, except any that an order of spins or orbitals brings, so the crystal may be unstable against one.", "The values with spin–orbit coupling rest on a further run, with no atom moved. All the others leave it out.", "The hull is built from a list of measured and predicted phases of these elements, in the same method. Most of those were relaxed by a learned potential and then loosely by DFT, which in a few left the potential's cell as it was.", "In our tests the cohesive energies of 22 transition metals missed by 0.4 eV per atom on average, and a compound carries its elements' errors in proportion.", "A label such as Se1 counts that element's sites, in the structure's order.", "The formation energy is relative to bcc K, hcp Y (ferromagnetic in r²SCAN+rVV10, unlike the real metal; the moments lower that metal by about 40 meV per Y atom), hcp Hf and trigonal Se.", "Our list of phases has no other structure of this formula, so none was compared.", "The gap in r²SCAN+rVV10 is typically 20 to 30% too narrow, by our tests.", "With spin–orbit coupling a gap in r²SCAN+rVV10 is usually too narrow, so it needn't be nearer the real one than the gap without."], "structure": {"cell": {"a": 8.162, "c": 23.056}, "sites": [["K", "9d", 0.5, 0, 0.5], ["Y", "9e", 0.5, 0, 0], ["Hf", "3a", 0, 0, 0], ["Se", "6c", 0, 0, 0.264], ["Se", "18h", 0.1582, 0.8418, 0.0665]], "relaxed_in": "r²SCAN+rVV10", "before_relaxation": {"source": "a calculated one from the Alexandria database", "space_group": "R-3m", "cell": {"a": 8.231, "c": 23.534}, "sites": [["K", "9d", 0.5, 0, 0.5], ["Y", "9e", 0.5, 0, 0], ["Hf", "3a", 0, 0, 0], ["Se", "6c", 0, 0, 0.2649], ["Se", "18h", 0.1578, 0.8422, 0.0655]]}}, "values": {"formation_energy_eV_per_atom": -1.945, "energy_above_hull_meV_per_atom": 12, "cohesive_energy_eV_per_atom": 4.88, "band_gap_eV": 1.88, "gap_is_direct": true, "least_direct_gap_eV": 1.88, "density_g_per_cm3": 4.47, "volume_Å3_per_atom": 29.56, "magnetic_order": "none", "formation_energy_with_spin_orbit_eV_per_atom": -1.943, "band_gap_with_spin_orbit_eV": 1.72, "least_direct_gap_with_spin_orbit_eV": 1.72, "dimensions_of_bonding": 3, "is_polar": false, "nearest_neighbours_Å": {"Hf–Se": 2.71, "Y–Se": 2.85, "K–Se": 3.25}, "neighbours": {"K": "6 Se (2 at 3.25 and 4 at 3.26 Å) [KSe₆ octahedron, angles 73 to 107°]", "Y": "6 Se (2 at 2.85 and 4 at 2.86 Å) [YSe₆ octahedron, angles 83 to 97°]", "Hf": "6 Se at 2.71 Å [HfSe₆ octahedron]", "Se1": "3 Y at 2.85 Å and 3 K at 3.25 Å", "Se2": "1 Hf at 2.71 Å, 2 Y at 2.86 Å and 2 K at 3.26 Å"}, "lowest_mixture_of_other_formulas": [{"formula": "KYSe2", "space_group": "R-3m", "share_of_atoms": 0.8, "formation_energy_eV_per_atom": -2.06, "structure_is_by_analogy": true}, {"formula": "HfSe2", "space_group": "P-3m1", "share_of_atoms": 0.2, "formation_energy_eV_per_atom": -1.545, "structure_is_from": "the Materials Project"}], "energy_above_that_mixture_meV_per_atom": 12}, "notes_on_the_results": {"notes": ["Through its 6 Se, Y shares edges with 4 Y and 2 Hf. Through its 6 Se, Hf shares edges with 6 Y. That count leaves out K.", "No moments survive from a start with parallel spins.", "The band gap is direct, at Γ."], "on_the_method": {"known_error": "On compounds with a large volume per atom in our tests, it missed measured formation enthalpies by 0.06 eV per atom and volumes by 1.7% on average. Its competing phases and elements may have used any of our builds. Put on one zero, their energies agreed within 0.13 meV per atom in nine of ten, but about one magnetic run in fifty ended in another state."}}, "run_times": {"relaxation_and_ground_state": ["The learned potential PET-MAD, first guess at the structure, which DFT may not use (15 atoms): 13 s on 4 vCPUs (Intel Xeon).", "r²SCAN+rVV10 single point, 3 runs (15 atoms): from 14 s (16 k-points) to 40 s (108 k-points) on 4 vCPUs (Intel Xeon), summing to 86 s.", "r²SCAN+rVV10 relaxation (15 atoms, 25 k-points, 5 steps): 8 s on 16 vCPUs (Intel Xeon).", "r²SCAN+rVV10 single point with band energies (15 atoms, 25 k-points, bands at 35 k-points): 13 s on 16 vCPUs (Intel Xeon).", "r²SCAN+rVV10 single point with band energies (15 atoms, 25 k-points, bands at 3 k-points): 21 s on 4 vCPUs (Intel Xeon).", "r²SCAN+rVV10+SOC single point with band energies, 2 runs (15 atoms, 16 k-points): 13 s (bands at 7 k-points) and 19 s (with a search for the band edges over many further k-points) on 16 vCPUs (Intel Xeon).", "Together these used 22 vCPU-minutes."]}}